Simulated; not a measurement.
{"formula": "SiS2", "space_group": "Ibam", "property": "Raman spectrum", "method": {"name": "harmonic modes at Γ, from force constants by displacements in r²SCAN+rVV10, and Born charges and Raman tensors by perturbation theory in r²SCAN, with Placzek's formula for a powder's areas at 532 nm and 300 K, off resonance", "program": "The DFT code, with our own scripts for the modes, their symmetries and their areas", "known_error": "In our tests on 40 insulators, half of 110 measured Raman lines were met within 1.4%, and nine in ten within 7%; the line of largest area was the one that is measured strongest in 8 of 10 crystals (whose spectra we took from memory), and no efficiency was set against a measured one."}, "notes": ["Strongest means of largest area. Widths aren't calculated, and a narrow line may stand taller.", "The remaining notes are on the crystal's structure and ground state.", "The crystal lies 7 meV per atom above another structure of this formula, one from the Materials Project in space group P2_1/c, whose strongest bonds, judged by their lengths, form layers.", "A real form can lie above another if it is made at high pressure or temperature. DFT can also misrank two forms, as r²SCAN puts rutile above anatase, and hcp Co above bcc.", "The gap in r²SCAN+rVV10 is typically 20 to 30% too narrow, by our tests."], "structure": {"cell": {"a": 5.538, "b": 9.543, "c": 5.524}, "sites": [["Si", "4a", 0, 0, 0.25], ["S", "8j", 0.2109, 0.1184, 0]], "relaxed_in": "r²SCAN+rVV10", "starting_structure": "a measured one from the Crystallography Open Database"}, "values": {"lines_allowed_by_symmetry": 9, "strongest_line_cm-1": 433, "strongest_line_percent_of_area": 51, "strongest_line_efficiency_1e-9_per_cm_per_sr": 660, "total_efficiency_1e-9_per_cm_per_sr": 1300, "lines": [{"frequency_cm-1": 80, "symmetry": "B1g", "area_percent_of_strongest": 1, "kinetic_energy_and_motion": "S 100%"}, {"frequency_cm-1": 144, "symmetry": "Ag", "area_percent_of_strongest": 43, "kinetic_energy_and_motion": "S 100%"}, {"frequency_cm-1": 176, "symmetry": "B3g", "area_percent_of_strongest": 13, "kinetic_energy_and_motion": "S 54%, Si 46%"}, {"frequency_cm-1": 185, "symmetry": "B2g", "area_percent_of_strongest": 11, "kinetic_energy_and_motion": "S 53%, Si 47%"}, {"frequency_cm-1": 348, "symmetry": "B1g", "area_percent_of_strongest": 12, "kinetic_energy_and_motion": "S 73%, Si 27%"}, {"frequency_cm-1": 430, "symmetry": "B2g", "area_percent_of_strongest": 3, "kinetic_energy_and_motion": "Si 53%, S 47%; stretches Si–S"}, {"frequency_cm-1": 433, "symmetry": "Ag", "area_percent_of_strongest": 100, "kinetic_energy_and_motion": "S 100%"}, {"frequency_cm-1": 436, "symmetry": "B3g", "area_percent_of_strongest": 4, "kinetic_energy_and_motion": "Si 54%, S 46%; stretches Si–S"}, {"frequency_cm-1": 623, "symmetry": "B1g", "area_percent_of_strongest": 7, "kinetic_energy_and_motion": "Si 73%, S 27%; stretches Si–S"}], "optical_modes_by_where_symmetry_allows_them": {"Raman": "2Ag + 3B1g + 2B2g + 2B3g", "infrared": "B1u + 2B2u + 2B3u", "neither Raman nor infrared": "Au"}, "mean_electronic_permittivity": 3.93}, "ground_state": {"method": "r²SCAN+rVV10", "program": "dft", "energy_above_hull_meV_per_atom": 7, "magnetic_order": "none"}, "notes_on_the_results": {"notes": ["A separate calculation of its harmonic spectrum, by frozen waves, found no imaginary mode at its own wavevectors."]}, "run_times": {"this_property": ["r²SCAN+rVV10 finite-difference Γ-point phonons with their ground state (6 atoms, 72 k-points): 77 s on 16 vCPUs (Intel Xeon).", "r²SCAN DFPT permittivity and Born charges with their ground state (6 atoms, 72 k-points, 288-point k-mesh for the field's response in a reduced basis): 71 s on 4 vCPUs (AMD EPYC).", "r²SCAN DFPT Raman tensors and χ⁽²⁾ with their ground state (6 atoms, 3×3×3 k-mesh, 6×6×6 k-mesh for the field's response in a reduced basis): 5.5 min on 16 vCPUs (AMD EPYC).", "Together these used 1.9 vCPU-hours."]}}